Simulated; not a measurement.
{"formula": "Sn3SbAs4", "space_group": "Cmmm", "property": "Mössbauer parameters", "of": {"nucleus": "119Sn"}, "method": {"name": "r²SCAN", "program": "dft", "known_error": "In our tests its isomer shifts missed 27 measured ones by 0.12 mm/s on average, and its splittings were typically a quarter off, and too large for tin(II)."}, "notes": ["The parameters are for atoms at rest. Velocities are for the γ ray of 23.87 keV. The splitting has the sign of eQVzz, for the excited level's tabulated quadrupole moment Q of −132 mb (Stone, IAEA, INDC(NDS)-0833, 2021). A site's number counts its element's sites in the structure's order.", "The isomer shift is against CaSnO₃ or SnO₂, from the density at the nucleus by a straight line that is fitted to the measured shifts of 27 sites. How well it ranks similar crystals hasn't been tested.", "Spin–orbit coupling is left out, which can move the gradients at and beside Sn and Sb. In our tests it moved some heavy elements' by next to nothing, and Bi's in Bi₂Se₃ by over half."], "caution": "Some of these results are doubtful; see the notes after them.", "values": {"sites": {"Sn1": {"isomer_shift_mm_per_s": 2.59, "quadrupole_splitting_mm_per_s": null}, "Sn2": {"isomer_shift_mm_per_s": 2.56, "quadrupole_splitting_mm_per_s": 0.02}}, "mean_isomer_shift_mm_per_s": 2.57}, "structure": {"cell": {"a": 8.166, "b": 11.523, "c": 4.08}, "sites": [["Sn", "2a", 0, 0, 0], ["Sn", "4f", 0.25, 0.25, 0.5], ["Sb", "2b", 0.5, 0, 0], ["As", "4h", 0.2489, 0, 0.5], ["As", "4i", 0, 0.2498, 0]], "relaxed_in": "r²SCAN", "starting_structure": "a calculated one from the Alexandria database"}, "ground_state": {"method": "r²SCAN", "program": "dft", "energy_above_hull_meV_per_atom": 51, "magnetic_order": "none"}, "notes_on_the_results": {"notes": ["At Sn1 the calculation gives a quadrupole splitting of −0.01 mm/s, from Vzz = +0.120 along c and η = 0.11 (a coarser mesh of k-points changes it by 0.02 mm/s), with Vzz in 10²¹ V/m². The mesh changes the quadrupole splitting by more than its size, so it isn't given as a value.", "At Sn2, a coarser mesh of k-points changes the quadrupole splitting by 0.02 mm/s.", "So its gradient, in 10²¹ V/m², isn't given as a value: Vzz = −0.27 at 33° to its shortest bond (to As) and η = 0.59.", "By Löwdin's projections, Sn1's valence shell holds 1.59 s and 2.12 p electrons, of which the p orbital along the axis of Vzz holds 0.71 electrons, and the two across it 0.71 each on average; Sn2's valence shell holds 1.57 s and 2.10 p electrons, of which the p orbital along the axis of Vzz holds 0.71 electrons, and the two across it 0.70 each on average. These counts move charge from anions to cations, so they compare only between sites with like neighbours, and to about 0.03 electron. In our tests an imbalance of under 0.2 electron followed the gradient poorly. In a few test crystals an s electron was worth about +3.6 mm/s of shift, and a p electron −0.4."]}, "run_times": {"this_property": ["r²SCAN single point with electric field gradients, 2 runs (8 atoms): 13 s (960 k-points) and 21 s (2,000 k-points) on 16 vCPUs (AMD EPYC).", "r²SCAN single point (8 atoms, 432 k-points): 26 s on 4 vCPUs (AMD EPYC).", "Together these used 11 vCPU-minutes."]}}